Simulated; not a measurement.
{"series": "Capture at the (+1/0) level of defects on a site of Sb in zinc-blende GaSb", "what_changes": "the atom that is put in", "about": "These values are gathered from the members' own records, and the series may have further members that aren't given here. A pair of members is compared in the methods that have both. The methods disagree on it if two put it in opposite orders, each by more than any stated margin, and it's otherwise too close to tell if one is within that margin. Signs are counted likewise. A percentage is null where the mean size is within the margin. Agreement between methods doesn't show that they're right.", "quantities": [{"quantity": "the level above the valence band, in eV", "methods_and_checks": ["DFT, in supercells of 120 to 224 sites, with the screened hybrid HSE06, r²SCAN with 1/ε∞ of exact exchange (DD-r²SCAN), the middle-range hybrid HISS and plain r²SCAN. Each has its own band edges and its own curves, along the line between the two charges' minima. A small v is a vacancy. HSE06's levels passed their lab check, missing 55 measured ones, mostly in Si, Ge and GaN, by 0.13 eV on average (10% of the gap), while HISS's and r²SCAN's failed it. HSE06's differences within a host missed by 0.14 eV, nearly their own mean size, its only three in oxides were about 0.4 eV too shallow, and no gate oxide or silicon nitride was checked."], "members": [{"member": "v_Sb", "note": "0 is never the stable charge. Its own record has further notes.", "HSE06": 0.47, "DD-r²SCAN": 0.39, "HISS": 0.65, "r²SCAN": 0.23}, {"member": "O_Sb", "note": "0 is never the stable charge. Its own record has further notes.", "HSE06": 0.54, "DD-r²SCAN": 0.43, "HISS": 0.69, "r²SCAN": 0.28}], "agreement": {"margin": 0.03, "all methods": {"on_each_member's_sign": {"agree": 2, "disagree": 0}, "on_each_pair's_order": {"agree": 1, "disagree": 0}}, "DD-r²SCAN against HSE06": {"on_each_member's_sign": {"agree": 2, "disagree": 0}, "on_each_pair's_order": {"agree": 1, "disagree": 0}, "mean_difference": -0.095, "mean_absolute_difference_as_percent_of_the_mean_size": 18.8, "mean_absolute_difference_in_changes_between_members_as_percent_of_their_mean_size": 42.9}, "HISS against HSE06": {"on_each_member's_sign": {"agree": 2, "disagree": 0}, "on_each_pair's_order": {"agree": 1, "disagree": 0}, "mean_difference": 0.165, "mean_absolute_difference_as_percent_of_the_mean_size": 32.7, "mean_absolute_difference_in_changes_between_members_as_percent_of_their_mean_size": 42.9}, "r²SCAN against HSE06": {"on_each_member's_sign": {"agree": 2, "disagree": 0}, "on_each_pair's_order": {"agree": 1, "disagree": 0}, "mean_difference": -0.25, "mean_absolute_difference_as_percent_of_the_mean_size": 49.5, "mean_absolute_difference_in_changes_between_members_as_percent_of_their_mean_size": 28.6}}}, {"quantity": "the mean of the two charges' relaxation energies, in eV", "methods_and_checks": ["DFT, in supercells of 120 to 224 sites, with the screened hybrid HSE06, r²SCAN with 1/ε∞ of exact exchange (DD-r²SCAN), the middle-range hybrid HISS and plain r²SCAN. Each has its own band edges and its own curves, along the line between the two charges' minima. A small v is a vacancy. These missed their lab check: 20 in HSE06, mostly in GaN, were too large by 0.17 eV on average (53% of their mean), as an offset and not a factor, though changes within a host were good to 28%."], "members": [{"member": "v_Sb", "note": "0 is never the stable charge. Its own record has further notes.", "HSE06": 0.35, "DD-r²SCAN": 0.33, "HISS": 0.35, "r²SCAN": 0.31}, {"member": "O_Sb", "note": "0 is never the stable charge. Its own record has further notes.", "HSE06": 0.28, "DD-r²SCAN": 0.27, "HISS": 0.32, "r²SCAN": 0.23}], "agreement": {"margin": 0.03, "all methods": {"on_each_member's_sign": {"agree": 2, "disagree": 0}, "on_each_pair's_order": {"agree": 0, "disagree": 0, "too_close_to_tell": 1}}, "DD-r²SCAN against HSE06": {"on_each_member's_sign": {"agree": 2, "disagree": 0}, "on_each_pair's_order": {"agree": 1, "disagree": 0}, "mean_difference": -0.015, "mean_absolute_difference_as_percent_of_the_mean_size": 4.8, "mean_absolute_difference_in_changes_between_members_as_percent_of_their_mean_size": 14.3}, "HISS against HSE06": {"on_each_member's_sign": {"agree": 2, "disagree": 0}, "on_each_pair's_order": {"agree": 0, "disagree": 0, "too_close_to_tell": 1}, "mean_difference": 0.02, "mean_absolute_difference_as_percent_of_the_mean_size": 6.3, "mean_absolute_difference_in_changes_between_members_as_percent_of_their_mean_size": 57.1}, "r²SCAN against HSE06": {"on_each_member's_sign": {"agree": 2, "disagree": 0}, "on_each_pair's_order": {"agree": 1, "disagree": 0}, "mean_difference": -0.045, "mean_absolute_difference_as_percent_of_the_mean_size": 14.3, "mean_absolute_difference_in_changes_between_members_as_percent_of_their_mean_size": 14.3}}}, {"quantity": "the classical barrier to capturing an electron, in eV, where the level is in the gap and the curves give one under 2.5", "methods_and_checks": ["DFT, in supercells of 120 to 224 sites, with the screened hybrid HSE06, r²SCAN with 1/ε∞ of exact exchange (DD-r²SCAN), the middle-range hybrid HISS and plain r²SCAN. Each has its own band edges and its own curves, along the line between the two charges' minima. A small v is a vacancy. These missed their lab check: half of 16 in HSE06 were 0.12 to 2.3 eV where the measured activation energy is under 0.09, so a high one doesn't show that the real capture is slow."], "members": [{"member": "v_Sb", "note": "0 is never the stable charge. Its own record has further notes. DD-r²SCAN's and HISS's rest on an extended curve.", "HSE06": 0.02, "DD-r²SCAN": 0.01, "HISS": 0.0, "r²SCAN": 0.03}, {"member": "O_Sb", "note": "0 is never the stable charge. Its own record has further notes.", "HSE06": 0.06, "DD-r²SCAN": 0.09, "r²SCAN": 0.0}], "agreement": {"margin": 0.03, "all methods": {"on_each_member's_sign": {"agree": 0, "disagree": 0, "too_close_to_tell": 2}, "on_each_pair's_order": {"agree": 0, "disagree": 0, "too_close_to_tell": 1}}, "DD-r²SCAN against HSE06": {"on_each_member's_sign": {"agree": 1, "disagree": 0, "too_close_to_tell": 1}, "on_each_pair's_order": {"agree": 1, "disagree": 0}, "mean_difference": 0.01, "mean_absolute_difference_as_percent_of_the_mean_size": 50.0, "mean_absolute_difference_in_changes_between_members_as_percent_of_their_mean_size": 100.0}, "r²SCAN against HSE06": {"on_each_member's_sign": {"agree": 0, "disagree": 0, "too_close_to_tell": 2}, "on_each_pair's_order": {"agree": 0, "disagree": 0, "too_close_to_tell": 1}, "mean_difference": -0.025, "mean_absolute_difference_as_percent_of_the_mean_size": 87.5, "mean_absolute_difference_in_changes_between_members_as_percent_of_their_mean_size": 175.0}}}, {"quantity": "the classical barrier to capturing a hole, in eV, where the level is in the gap and the curves give one under 2.5", "methods_and_checks": ["DFT, in supercells of 120 to 224 sites, with the screened hybrid HSE06, r²SCAN with 1/ε∞ of exact exchange (DD-r²SCAN), the middle-range hybrid HISS and plain r²SCAN. Each has its own band edges and its own curves, along the line between the two charges' minima. A small v is a vacancy. These missed their lab check: half of 16 in HSE06 were 0.12 to 2.3 eV where the measured activation energy is under 0.09, so a high one doesn't show that the real capture is slow."], "members": [{"member": "v_Sb", "note": "0 is never the stable charge. Its own record has further notes.", "HSE06": 0.01, "DD-r²SCAN": 0.0, "HISS": 0.08, "r²SCAN": 0.01}, {"member": "O_Sb", "note": "0 is never the stable charge. Its own record has further notes. HSE06's, DD-r²SCAN's and HISS's rest on an extended curve.", "HSE06": 0.02, "DD-r²SCAN": 0.01, "HISS": 0.04, "r²SCAN": 0.0}], "agreement": {"margin": 0.03, "all methods": {"on_each_member's_sign": {"agree": 0, "disagree": 0, "too_close_to_tell": 2}, "on_each_pair's_order": {"agree": 0, "disagree": 0, "too_close_to_tell": 1}}, "DD-r²SCAN against HSE06": {"on_each_member's_sign": {"agree": 0, "disagree": 0, "too_close_to_tell": 2}, "on_each_pair's_order": {"agree": 0, "disagree": 0, "too_close_to_tell": 1}, "mean_difference": -0.01, "mean_absolute_difference_as_percent_of_the_mean_size": null, "mean_absolute_difference_in_changes_between_members_as_percent_of_their_mean_size": null}, "HISS against HSE06": {"on_each_member's_sign": {"agree": 0, "disagree": 0, "too_close_to_tell": 2}, "on_each_pair's_order": {"agree": 0, "disagree": 0, "too_close_to_tell": 1}, "mean_difference": 0.045, "mean_absolute_difference_as_percent_of_the_mean_size": null, "mean_absolute_difference_in_changes_between_members_as_percent_of_their_mean_size": null}, "r²SCAN against HSE06": {"on_each_member's_sign": {"agree": 0, "disagree": 0, "too_close_to_tell": 2}, "on_each_pair's_order": {"agree": 0, "disagree": 0, "too_close_to_tell": 1}, "mean_difference": -0.01, "mean_absolute_difference_as_percent_of_the_mean_size": null, "mean_absolute_difference_in_changes_between_members_as_percent_of_their_mean_size": null}}}]}